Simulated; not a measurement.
{"formula": "Ge2ON2", "space_group": "Cmc2_1", "property": "point defect", "of": {"defect": "Ge on N's site"}, "method": {"name": "r²SCAN supercell at one k-point, searched from several starting structures in PBEsol, relaxed in VASP, given its energies by single points in our DFT code, corrected for its size, and set against HSE06's band edges", "program": "VASP 6.6.1 for the supercells' structures, with our DFT code for their energies, our DFT code for the band edges and the permittivity, and pydefect 0.10.1 for the correction", "known_error": "This sort of defect wasn't checked systematically, but donors' levels deeper than 0.1 eV were 0.4 eV from measured ones on average, and anion vacancies' 0.6 eV; formation energies were 0.5 eV off for Schottky and Frenkel pairs, nearly all in halides, and a like calculation of neutral oxygen vacancies was 0.8 eV off. All those tests but the oxygen vacancies' had VASP's energies for the supercells, and not our DFT code's. The cells weren't relaxed again in our DFT code, which would usually change the energies only slightly. A capture's relaxation and emission peak are more sensitive to that."}, "notes": ["Charges from +3 to −1 were calculated, in a supercell of 60 atoms whose images lie 9.8 Å apart. There, at one mean-value k-point, away from Γ, VASP relaxed 15 defect structures with PBEsol, and then, with r²SCAN, the best at each charge that the defect held. A relaxation stops, often at its first step in the second functional, once it is predicted to gain under 4 meV more in the first or 8 meV in the second, and that gain is counted. One that runs out of steps may have up to 50 meV left. The size correction (after Kumagai and Oba) uses a static permittivity of 6.6 to 7.6 by axis.", "The remaining notes are on the crystal's structure and ground state.", "The gap in r²SCAN is typically 20 to 30% too narrow, by our tests."], "caution": "Some of these results are doubtful; see the notes after them.", "values": {"host_band_gap_eV": 4.43, "stable_charges": null, "transition_levels": [{"charges": "+3/0", "above_valence_band_eV": null, "below_conduction_band_eV": null}, {"charges": "0/-1", "above_valence_band_eV": 2.36, "below_conduction_band_eV": 2.07}], "formation_energy_with_fermi_level_at_valence_band_top_eV": {"+3": null, "+2": 0.52, "0": 3.68, "-1": 6.04}, "formation_energy_with_fermi_level_in_mid_gap_eV": 3.68, "growth_for_these_energies": {"chemical_potentials_from_elements_at_0_K_eV": {"Ge": 0.0, "N": -0.29}, "in_equilibrium_with": ["elemental Ge", "solid Ge₃N₄ from the Materials Project"]}, "unpaired_electrons": {"+3": null, "0": 1, "-1": 0}, "capture_of_a_carrier": {"charge_before": -1, "captures": "hole", "zero_phonon_line_eV": 2.36, "relaxation_energy_eV": 0.72, "mean_phonon_energy_meV": 47, "huang_rhys_factor": 15.4, "classical_barrier_to_nonradiative_capture_eV": 0.94, "emission_peak_if_radiative_eV": 1.64, "emission_width_at_300_K_eV": 0.51}}, "structure": {"cell": {"a": 9.33, "b": 5.775, "c": 5.124}, "sites": [["Ge", "8b", 0.1751, 0.1542, 0], ["O", "4a", 0, 0.2404, 0.0817], ["N", "8b", 0.2083, 0.1283, 0.6508]], "relaxed_in": "r²SCAN", "starting_structure": "a measured one from the Crystallography Open Database"}, "ground_state": {"method": "r²SCAN", "program": "our DFT code", "energy_above_hull_meV_per_atom": 4, "magnetic_order": "none"}, "notes_on_the_results": {"notes": ["Aligned by the mean electrostatic potential, HSE06's valence-band top lies 0.64 eV below r²SCAN's, and its conduction-band bottom 0.34 eV above r²SCAN's, whose gap is 3.45 eV with the supercell's settings. Unless it is said below, a deep level stays put while those edges move, so its depth changes by that edge's shift.", "The formation energies and levels are from single points in our DFT code with r²SCAN, at the same k-point, on the structures that VASP relaxed: the perfect cell's and the defect's at charges of +3, +2, +1, 0 and −1. The elements' energies are our DFT code's too, as the chemical potentials are. The structures, the spins, the orbitals that decide which states count and the relaxation that follows a capture are VASP's. So are r²SCAN's own gap and band edges above, and the energy by which the perfect crystal traps a carrier, which therefore compares only roughly with the energies here.", "At a charge of −1, it has 3 Ge at 2.33 to 2.39 Å, 1 N at 2.79 Å and 1 O at 2.83 Å, where N had 3 Ge at 1.83 Å, and lies 1.3 Å off the site. At a charge of 0, with one unpaired electron and 46% of the atoms' spin on one Ge, it has 3 Ge at 2.32 to 2.38 Å, 1 N at 2.64 Å and 1 O at 2.82 Å, where N had 3 Ge at 1.83 Å, and lies 1.1 Å off the site. At a charge of +3, it has 3 O at 2.15 to 2.31 Å and 1 N at 2.43 Å, where N had 3 Ge at 1.83 Å (of which 3 Ge are now 3.03 to 3.62 Å away), and lies 2.2 Å off the site, and one Ge atom has moved 1.1 Å away from the defect's site.", "By these energies the crystal can't form from N₂ and O₂ at 1000 K and 1 bar (−1.03 eV for N and −1.10 eV for O), so, of the growths that its competing phases allow, the one that needs the least of those gases is taken, whether or not it is the best. These energies put the crystal 4 meV per atom above its competing phases of other formulas, which is within the functional's error, so it is taken as level with them, which narrows the chemical potentials' range or fixes them.", "At a charge of −1 the defect can capture a hole from the valence-band top, which frees 2.36 eV. The atoms then move, by 3.3 amu^½ Å in mass-weighted distance, and give 0.72 eV to phonons, so the emission peaks at 1.64 eV. Of that relaxation, 0.22 eV is the correction for the cell's size, mostly for the ions' polarisation beyond it. The motion and its forces are only those within the cell. By the forces that set off that motion, the phonons' mean energy is 47 meV, and so the Huang–Rhys factor is 15. That makes the band 0.43 eV wide at half its height in the cold, and 0.51 eV at 300 K. The two states' parabolas cross 0.94 eV up, which is the classical barrier to capture without light. Any error in HSE06's gap passes into these energies. Stiff modes rule the phonons' mean energy, so the Huang–Rhys factor is a lower bound. The hole is taken from its band's edge, though by this method it first traps itself in this crystal, by 0.40 eV, which would lower the zero-phonon line by as much. In our tests in GaN, this method's emission peaks were 0.15 to 0.9 eV too low.", "Where this defect's charge is +3 or +2, an atom has left its site, or a carrier lies some way off, so the defect has no clear centre. The size correction's point charge is then put at whichever of several places, among the defect's parts, makes the correction largest. One point charge describes so extended a defect only roughly, so those energies and their levels are less sure.", "A separate search, for the crystal's doping limits, found this defect lower, with a formation energy at the valence-band top of 1.62 eV at a charge of +1 (for a charged state, that is VASP's energy plus the two codes' difference in this study). So which charges are stable isn't settled, nor is any level or energy that this undercuts.", "These numbers aren't settled, and are only for information. With the Fermi level at the valence-band top, the formation energy came out at 2.06 eV at a charge of +1.", "With the Fermi level near enough to the valence-band top its energy is below zero, so it would form until it had pushed the Fermi level back.", "The size correction reaches 2.6 eV, so the energy at a charge of +3 is less sure. No charge more positive than +3 was calculated, though it may reach one, so a level may be missing, and the formation energy too high. At a charge of +3 it has moved so far that it is really an interstitial beside a vacancy. Only the nearest neighbours are listed, so longer bonds may be left out. HSE06 often makes so wide a gap too narrow, by a few tenths of an eV or, in the widest, by over 2 eV, so levels may lie further from one edge or both than is given, and one just inside the true gap may be missed. The edges' error also passes into the formation energies of charged states, and of those with a shallow or localised carrier.", "With two or more holes, this defect may have a lower structure than the search found, since the atoms around it can then bond or move in more ways than were tried. So the values that this is likeliest to change aren't given, and the others are for the structures that were found.", "The remaining notes are on the crystal's structure and ground state.", "Only estimates put some other structures of this formula higher, so one may still be lower. They rest partly on a stored DFT result in VASP's r²SCAN, shifted by a fit to the scale of our DFT code's r²SCAN, and partly on structures that a learned potential relaxed, and DFT didn't."]}, "run_times": {"this_property": ["Our DFT code, r²SCAN single point, 7 runs: from 11 s (10 atoms, 72 k-points) to 80 s (60 atoms, 1 k-point, spin-polarised) on 4 vCPUs, summing to 4.9 min.", "Our DFT code, HSE06 single point with band energies (10 atoms, 48 k-points, bands at 2 k-points): 41 s on 16 vCPUs (AMD EPYC).", "Our DFT code, r²SCAN single point with band energies (10 atoms, 180 k-points, bands at 4 k-points): 15 s on 4 vCPUs (AMD EPYC).", "Our DFT code, r²SCAN DFPT Γ-point phonons, permittivity and Born charges with their ground state (10 atoms, 72 k-points, further k-points of its own for the field's response): 11 s on 16 vCPUs (AMD EPYC).", "pydefect, finite-size charge corrections, 17 runs: 2 to 4 s each on 4 vCPUs, summing to 41 s.", "Its runs, timed or not, include those on the perfect crystal, and any on an element, but not those behind its hull of competing phases."]}}